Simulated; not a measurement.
{"formula": "ZnTa2O6", "space_group": "P4_2/mnm", "property": "relaxed structure and ground state", "method": {"name": "PBE", "program": "dft", "in_general": "The crystal is relaxed with density functional theory in a plane-wave PAW code, using PBE, a GGA functional, with spin. DFT starts from a learned potential's guess (PET-MAD or PET-OMat) where that lies near the starting structure, and from the starting structure too where the guess goes far. A few collinear magnetic orders are tried wherever a moment survives, and the relaxation keeps the starting symmetry unless such an order lowers it. All this is at 0 K, for perfectly ordered crystals, without zero-point energy, spin–orbit coupling, a Hubbard U or long-range dispersion forces.", "caveats": ["This is the trirutile form. The usual form is orthorhombic, so a measurement may be of that."]}, "structure": {"cell": {"a": 4.796, "c": 9.246}, "sites": [["Zn", "2a", 0, 0, 0], ["Ta", "4e", 0, 0, 0.3317], ["O", "4f", 0.3123, 0.3123, 0], ["O", "8j", 0.2949, 0.2949, 0.3219]], "relaxed_in": "PBE", "starting_structure": "a calculated one from the Materials Cloud three-dimensional crystals database, as copied in the data set Massive Atomic Diversity", "before_relaxation": {"space_group": "P4_2/mnm", "cell": {"a": 4.741, "c": 9.156}, "sites": [["Zn", "2a", 0, 0, 0], ["Ta", "4e", 0, 0, 0.332], ["O", "4f", 0.3104, 0.3104, 0], ["O", "8j", 0.2954, 0.2954, 0.3232]]}}, "values": {"volume_Å3_per_atom": 11.81, "density_g_per_cm3": 8.17, "formation_energy_eV_per_atom": -2.518, "band_gap_eV": 2.91, "least_direct_gap_eV": 2.91, "magnetic_order": "none"}, "notes_on_the_results": {"notes": ["Relaxed ZnTa₂O₆: space group P4_2/mnm, 18 atoms in the primitive cell, 11.81 Å³ per atom, 8.17 g/cm³", "Neighbours: Zn has 6 O (2 at 2.12 and 4 at 2.16 Å) [ZnO₆ octahedron, angles 80 to 100°]. Ta has 6 O (2 at 1.99, 2 at 2.00 and 2 at 2.01 Å) [TaO₆ octahedron, angles 79 to 96°]. O1 has 2 Ta at 2.01 Å and 1 Zn at 2.12 Å. O2 has 2 Ta at 1.99 and 2.00 Å and 1 Zn at 2.16 Å. The shortest Zn–Ta distance is 3.07 Å and Ta–Ta 3.11 Å.", "Formation energy: −2.518 eV per atom, from hcp Zn (space group P6_3/mmc), bcc Ta (space group Im-3m) and O₂ molecules.", "Magnetism: no moments survive from a start with parallel spins.", "Band gap (PBE): 2.91 eV, direct, at Γ."]}, "run_times": {"this_calculation": ["PBE single point, 2 runs (18 atoms): 11 s (75 k-points, spin-polarised) and 13 s (192 k-points) on 4 vCPUs (Intel Xeon).", "PBE relaxation (18 atoms, 75 k-points, 7 steps): 14 s on 4 vCPUs (Intel Xeon).", "PBE single point with band energies, 2 runs (18 atoms, 75 k-points): 9 s (bands at 3 k-points) and 16 s (bands at 58 k-points) on 4 vCPUs (Intel Xeon).", "Together these used 4.2 vCPU-minutes."]}}